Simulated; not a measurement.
{"formula": "Cs2PdICl3", "space_group": "Amm2", "property": "band gap", "method": {"name": "HSE06, without phonons or spin–orbit coupling, but for the values that name the coupling", "program": "dft", "known_error": "We have no test on such crystals, and in our tests on nine compounds of Pd, Pt or Ir without moments, none an oxide, fluoride or chloride, HSE06 missed the measured gap by 0.3 eV on average, either way."}, "notes": ["If this gap lies between the filled and the empty d levels of Pd, excitations within that shell can absorb light far below it.", "The change that spin–orbit coupling makes to the gap is from HSE06 made self-consistent with it.", "Coordinates of k are in the reciprocal axes of the conventional cell."], "structure": {"cell": {"a": 4.72, "b": 11.359, "c": 9.925}, "sites": [["Cs", "4d", 0, 0.2261, 0], ["Pd", "2b", 0.5, 0, 0.2581], ["I", "2b", 0.5, 0, 0.5205], ["Cl", "2b", 0.5, 0, 0.0195], ["Cl", "4e", 0.5, 0.2042, 0.256]], "relaxed_in": "r²SCAN+rVV10", "starting_structure": "a calculated one, made by putting other elements into a structure from the Materials Project or the Crystallography Open Database and relaxing it with the learned potential PET-OMat"}, "values": {"band_gap_eV": 2.51, "gap_type": "direct", "valence_top_at": "zone-boundary point k = (0, 1, 0)", "conduction_bottom_at": "zone-boundary point k = (0, 1, 0)", "least_direct_gap_eV": 2.51, "band_gap_with_spin_orbit_eV": 2.37, "gap_type_with_spin_orbit": "indirect, but nearly direct", "least_direct_gap_with_spin_orbit_eV": 2.39}, "ground_state": {"method": "r²SCAN+rVV10", "program": "dft", "energy_above_hull_meV_per_atom": 28, "band_gap_eV": 1.49, "band_gap_with_spin_orbit_eV": 1.39, "magnetic_order": "none"}, "run_times": {"this_property": ["HSE06 single point with band energies (7 atoms, 54 k-points, bands at 4 k-points): 27 s on 16 vCPUs (Intel Xeon).", "HSE06 single point (7 atoms, 16 k-points): 9 s on 16 vCPUs (Intel Xeon).", "HSE06+SOC single point (7 atoms, 16 k-points): 33 s on 16 vCPUs (AMD EPYC).", "Together these used 18 vCPU-minutes."]}}